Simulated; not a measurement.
{"formula": "PuRu2", "space_group": "Fd-3m", "property": "optical response and colour of a metal", "method": {"name": "r²SCAN", "program": "dft", "known_error": "In our tests on 21 metals, its reflectance near 633 nm missed the measured one by 4 percentage points in the median, but by 19 to 28 in copper, TiN and AuAl₂, and in an earlier test by 38 in VN."}, "notes": ["The spectrum is that of independent particles, without local fields or spin–orbit coupling. The free electrons' damping isn't calculated, but taken as 0.1 eV. The transitions between bands are smeared by 0.1 eV, and their lifetimes, which would smooth peaks and dips, are left out.", "A reflectance is a flat surface's at normal incidence, and the colour is that of its mirror reflection in daylight. They and ε are means over polarisations. The film is free-standing and has that mean ε, and the sunlight is AM1.5G. The sphere is far smaller than the wavelength, and a value for a range is a mean over photon energy.", "These are the figures of the magnetic order that is given, and can change much with that order. The plasma energy and colour can be far off if the moments are false. Correlation, which makes the electrons of a narrow f band heavier, is left out, so the real plasma energies are probably lower. r²SCAN misplaces the f levels of Pu, so the transitions from or to them are unreliable.", "The lowest plasmon is taken as the first energy at which ε₁ rises through zero with an ε₂ under 2, or under 5 if that zero is sharp. The strongest peak of energy loss can lie far higher. Over 8 eV ε₁ often grazes zero, so the plasmon can be many eV wide, and another zero could have counted. Its energy hasn't been tested against measurement.", "The remaining notes are on the crystal's structure and ground state.", "A real form can lie above another if it is made at high pressure or temperature. DFT can also misrank two forms, as r²SCAN puts rutile above anatase, and hcp Co above bcc.", "A partly filled 5f shell has several states in r²SCAN, and a calculation can end in one that is up to 0.1 eV per atom above the lowest, with another gap and another ranking of the magnetic orders. In our tests, r²SCAN's volumes for metals with moments on plutonium ran from 6% too small to 10% too large.", "The ground state's moments on plutonium are the spins alone, without the orbital moments that spin–orbit coupling brings. The real moments on plutonium, and their order, may be quite different, and in many such metals they vanish.", "DFT can miss strong correlation in the 5f bands of plutonium, so the real states at the Fermi level may be quite different.", "The magnetic orders were compared without spin–orbit coupling, which is strong on Ru, and can change which is lowest.", "r²SCAN can give a metal moments that are too large, or that the real one lacks, and can choose the wrong order."], "caution": "The crystal's structure or ground state is in some doubt; see the notes after the results.", "values": {"unscreened_plasma_energy_of_free_electrons_eV": 3.83, "lowest_plasmon_eV": 10.54, "interband_onset_eV": null, "reflectance_percent": {"450 nm": 61, "550 nm": 66, "633 nm": 65, "650 nm": 65}, "permittivity_at_633_nm": {"ε1": -6.7, "ε2": 34}, "interband_ε2": {"0.5 eV": 93, "0.75 eV": 77, "1 eV": 60, "1.25 eV": 54, "1.5 eV": 52, "2 eV": 34, "3 eV": 20, "5 eV": 9.9}, "plasmonic_quality_−ε1/ε2_at_633_nm": 0.2, "colour_CIELAB": {"L*": 85, "a*": -1, "b*": 4, "C*": 4}, "sunlight_absorbed_by_an_opaque_piece_percent": 33, "daylight_through_a_10_nm_film_percent": 13, "absorption_of_a_small_sphere_in_water_um2_per_um3": {"400 to 700 nm": 11, "700 to 1350 nm": 2.8}, "mean_interband_ε2_from_800_to_2500_nm": 65}, "structure": {"origin_choice": 2, "cell": {"a": 7.531}, "sites": [["Pu", "8a", 0.125, 0.125, 0.125], ["Ru", "16d", 0.5, 0.5, 0.5]], "relaxed_in": "r²SCAN", "starting_structure": "a measured one from the Crystallography Open Database"}, "ground_state": {"method": "r²SCAN", "program": "dft", "energy_above_hull_meV_per_atom": 15, "magnetic_order": "ferrimagnetic"}, "notes_on_the_results": {"notes": ["The mean ε₁ first rises through zero at 1.16 eV, but with an ε₂ of 55 that is too damped to count as a plasmon. The lowest zero that is sharp, or has little loss, is the plasmon at 10.54 eV.", "The mean ε₂ of the transitions between bands is already over 1 at 0.3 eV, the lowest energy that is looked at, so no onset is given. A clear window, in which it stays under 1 just above the plasmon, is looked for only where the plasmon lies under 5 eV.", "The absorption of a small sphere of it in water has no strong, clear peak between 0.5 and 5 eV, but rises to 51 μm² per μm³ by 5 eV. The sphere's plasmon needs ε₁ near −3.5 and a small ε₂.", "The remaining notes are on the crystal's structure and ground state.", "The crystal lies 15 meV per atom above another structure of this formula, one built by analogy with a form of SmRu₂, in space group P6_3/mmc."]}, "run_times": {"this_property": ["r²SCAN single point with independent-particle optics (6 atoms, 1,024 k-points, 76 empty bands, spin-polarised): 10 min on 4 vCPUs (AMD EPYC)."]}}